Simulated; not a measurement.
{"formula": "Ba2Ac2Te5", "space_group": "Cmce", "property": "relaxed structure and formation energy", "method": {"name": "r²SCAN+rVV10", "program": "dft", "known_error": "On compounds with a large volume per atom in our tests, it missed measured formation enthalpies by 0.06 eV per atom and volumes by 1.7% on average."}, "notes": ["A learned potential took the relaxation's first steps, and DFT finished it. No distortion of lower symmetry was looked for, except any that an order of spins or orbitals brings, so the crystal may be unstable against one.", "The values with spin–orbit coupling rest on a further run, with no atom moved. All the others leave it out.", "The hull is built from a list of measured and predicted phases of these elements, in the same method. Most of those were relaxed by a learned potential and then loosely by DFT, which in a few left the potential's cell as it was.", "A label such as Te1 counts that element's sites, in the structure's order.", "The formation energy is relative to bcc Ba, fcc Ac and trigonal Te.", "Our list of phases has no other structure of this formula, so none was compared.", "Actinium has no stable isotope, so this crystal is radioactive.", "The gap in r²SCAN+rVV10 is typically 20 to 30% too narrow, by our tests.", "With spin–orbit coupling a gap in r²SCAN+rVV10 is usually too narrow, so it needn't be nearer the real one than the gap without."], "caution": "Some of these results are doubtful; see the notes after them.", "values": {"formation_energy_eV_per_atom": -2.011, "energy_above_hull_meV_per_atom": 0, "cohesive_energy_eV_per_atom": 4.75, "band_gap_eV": 1.43, "gap_is_direct": false, "least_direct_gap_eV": 1.44, "density_g_per_cm3": 6.57, "volume_Å3_per_atom": 38.38, "magnetic_order": "none", "formation_energy_with_spin_orbit_eV_per_atom": -2.001, "band_gap_with_spin_orbit_eV": 1.15, "least_direct_gap_with_spin_orbit_eV": 1.18, "dimensions_of_bonding": 3, "is_polar": false, "nearest_neighbours_Å": {"Ac–Te": 3.3, "Ba–Te": 3.37}, "neighbours": {"Ba": "7 Te at 3.37 to 3.63 Å", "Ac": "8 Te (2 at 3.30, 2 at 3.41 and 4 at 3.56 Å) and 1 Ac at 3.99 Å", "Te1": "2 Ba at 3.37 Å and 4 Ac at 3.41 Å", "Te2": "3 Ac (1 at 3.30 and 2 at 3.56 Å) and 3 Ba (1 at 3.47, 1 at 3.60 and 1 at 3.63 Å)"}, "lowest_mixture_of_other_formulas": [{"formula": "Ac2Te3", "space_group": "Pnma", "share_of_atoms": 0.556, "formation_energy_eV_per_atom": -1.921, "structure_is_by_analogy": true}, {"formula": "BaTe", "space_group": "Fm-3m", "share_of_atoms": 0.444, "formation_energy_eV_per_atom": -2.114, "structure_is_from": "the Materials Project"}], "energy_above_that_mixture_meV_per_atom": -4}, "structure": {"cell": {"a": 16.943, "b": 9.017, "c": 9.043}, "sites": [["Ba", "8d", 0.199, 0, 0], ["Ac", "8f", 0, 0.156, 0.3433], ["Te", "4a", 0, 0, 0], ["Te", "16g", 0.1311, 0.1532, 0.6514]], "relaxed_in": "r²SCAN+rVV10", "before_relaxation": {"source": "a calculated one from the Alexandria database", "space_group": "Cmce", "cell": {"a": 17.097, "b": 9.072, "c": 9.103}, "sites": [["Ba", "8d", 0.1985, 0, 0], ["Ac", "8f", 0, 0.1566, 0.3426], ["Te", "4a", 0, 0, 0], ["Te", "16g", 0.13, 0.1521, 0.6504]]}}, "notes_on_the_results": {"notes": ["Through its 7 Te, Ba shares faces with 4 Ac, edges with 4 Ba and 2 Ac, and corners with 5 Ba and 6 Ac. Through its 8 Te, Ac shares faces with 4 Ba and 5 Ac, edges with 2 Ba, and corners with 6 Ba and 2 Ac.", "No moments survive from a start with parallel spins.", "The band gap is indirect, from Γ to the zone-boundary point k = (1, 0, 0). The least direct gap lies at the zone-boundary point k = (1, 0, 0). Here k is in the reciprocal axes of the conventional cell.", "Its band edges weren't searched for again with spin–orbit coupling, so its gap with that may be too wide."]}, "run_times": {"relaxation_and_ground_state": ["The learned potential PET-MAD, first guess at the structure, which DFT may not use (18 atoms): 9 s on 4 vCPUs (Intel Xeon).", "r²SCAN+rVV10 single point (18 atoms, 3×3×3 k-mesh, spin-polarised): 49 s on 16 vCPUs (Intel Xeon).", "r²SCAN+rVV10 single point (18 atoms, 3×3×3 k-mesh): 38 s on 4 vCPUs (AMD EPYC).", "r²SCAN+rVV10 relaxation, 2 runs (18 atoms): 44 s (72 k-points, 2 steps) and 86 s (3×3×3 k-mesh, 9 steps) on 16 vCPUs (AMD EPYC).", "r²SCAN+rVV10 single point with band energies, 2 runs (18 atoms, 3×3×3 k-mesh): 22 s (bands at 46 k-points) and 27 s (bands at 18 k-points) on 16 vCPUs (AMD EPYC).", "r²SCAN+rVV10+SOC single point with band energies (18 atoms, 3×3×3 k-mesh, bands at 9 k-points): 3.2 min on 16 vCPUs (AMD EPYC).", "Together these used 1.9 vCPU-hours."]}}